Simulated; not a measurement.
{"series": "Reductive elimination of H–Ph from MH3Ph, in the gas", "what_changes": "the central atom, M", "about": "These values are gathered from the members' own records, and the series may have further members that aren't given here. A pair of members is compared in the methods that have both. The methods disagree on it if two put it in opposite orders, each by more than any stated margin, and it's otherwise too close to tell if one is within that margin. Signs are counted likewise. A percentage is null where the mean size is within the margin. Agreement between methods doesn't show that they're right.", "quantities": [{"quantity": "the reaction's enthalpy at 298 K, in kJ/mol", "methods_and_checks": ["Single points, in Gaussian bases, on PBE0-D3(BJ) structures, with shared vibrational and spin–orbit terms. CCSD(T) is in a triple-zeta basis, with MP2's correction to quadruple zeta. A member may never have been made. The check that follows covers only the members that are marked as within it. On 16 measured enthalpies of reductive elimination (of H2, CH4, SiH4 or a halogen, mostly from groups 13 and 14), ωB97M-V is off by a mean of 11 kJ/mol (3.7%), and passes the marks that were set beforehand."], "members": [{"member": "SiH3Ph", "ωB97M-V": 219.4, "PBE0-D3(BJ)": 236.0, "r²SCAN-D4": 242.4, "ωB97M(2)": 226.2, "CCSD(T)": 222.9}, {"member": "GeH3Ph", "ωB97M-V": 126.5, "PBE0-D3(BJ)": 141.8, "r²SCAN-D4": 148.0, "ωB97M(2)": 140.3, "CCSD(T)": 136.5}, {"member": "SnH3Ph", "ωB97M-V": 54.5, "PBE0-D3(BJ)": 59.7, "r²SCAN-D4": 61.5, "ωB97M(2)": 60.8, "CCSD(T)": 54.9}], "agreement": {"margin": 4.0, "all methods": {"on_each_member's_sign": {"agree": 3, "disagree": 0}, "on_each_pair's_order": {"agree": 3, "disagree": 0}}, "PBE0-D3(BJ) against ωB97M-V": {"on_each_member's_sign": {"agree": 3, "disagree": 0}, "on_each_pair's_order": {"agree": 3, "disagree": 0}, "mean_difference": 12.4, "mean_absolute_difference_as_percent_of_the_mean_size": 9.3, "mean_absolute_difference_in_changes_between_members_as_percent_of_their_mean_size": 6.9}, "r²SCAN-D4 against ωB97M-V": {"on_each_member's_sign": {"agree": 3, "disagree": 0}, "on_each_pair's_order": {"agree": 3, "disagree": 0}, "mean_difference": 17.2, "mean_absolute_difference_as_percent_of_the_mean_size": 12.9, "mean_absolute_difference_in_changes_between_members_as_percent_of_their_mean_size": 9.7}, "ωB97M(2) against ωB97M-V": {"on_each_member's_sign": {"agree": 3, "disagree": 0}, "on_each_pair's_order": {"agree": 3, "disagree": 0}, "mean_difference": 8.97, "mean_absolute_difference_as_percent_of_the_mean_size": 6.7, "mean_absolute_difference_in_changes_between_members_as_percent_of_their_mean_size": 4.5}, "CCSD(T) against ωB97M-V": {"on_each_member's_sign": {"agree": 3, "disagree": 0}, "on_each_pair's_order": {"agree": 3, "disagree": 0}, "mean_difference": 4.63, "mean_absolute_difference_as_percent_of_the_mean_size": 3.5, "mean_absolute_difference_in_changes_between_members_as_percent_of_their_mean_size": 5.8}}}, {"quantity": "the saddle point's enthalpy over the separate reactants at 298 K, in kJ/mol", "methods_and_checks": ["Single points, in Gaussian bases, on PBE0-D3(BJ) structures, with shared vibrational and spin–orbit terms. CCSD(T) is in a triple-zeta basis, with MP2's correction to quadruple zeta. A member may never have been made. The check that follows covers only the members that are marked as within it. A check on 9 measured activation energies (of β-hydride elimination from alkyls of B, Al and Ga, and of the decay of SiH4, Si2H6 and GeH4) missed its marks, as only 5 gave a saddle in PBE0. With ωB97M-V added for such saddles, 9 of the same cases give one, and ωB97M-V is off by a mean of 10 kJ/mol (6.3%), and most on Si2H6, whose saddle lies under its products. Its changes between like molecules are 83% off, and too few are clear for a verdict."], "members": [{"member": "SiH3Ph", "ωB97M-V": 279.3, "PBE0-D3(BJ)": 262.8, "r²SCAN-D4": 254.2, "ωB97M(2)": 284.0, "CCSD(T)": 279.1}, {"member": "GeH3Ph", "ωB97M-V": 239.4, "PBE0-D3(BJ)": 224.8, "r²SCAN-D4": 213.6, "ωB97M(2)": 242.9, "CCSD(T)": 234.2}, {"member": "SnH3Ph", "ωB97M-V": 222.2, "PBE0-D3(BJ)": 202.8, "r²SCAN-D4": 189.8, "ωB97M(2)": 220.2, "CCSD(T)": 210.0}], "agreement": {"margin": 4.0, "all methods": {"on_each_member's_sign": {"agree": 3, "disagree": 0}, "on_each_pair's_order": {"agree": 3, "disagree": 0}}, "PBE0-D3(BJ) against ωB97M-V": {"on_each_member's_sign": {"agree": 3, "disagree": 0}, "on_each_pair's_order": {"agree": 3, "disagree": 0}, "mean_difference": -16.8, "mean_absolute_difference_as_percent_of_the_mean_size": 6.8, "mean_absolute_difference_in_changes_between_members_as_percent_of_their_mean_size": 8.4}, "r²SCAN-D4 against ωB97M-V": {"on_each_member's_sign": {"agree": 3, "disagree": 0}, "on_each_pair's_order": {"agree": 3, "disagree": 0}, "mean_difference": -27.8, "mean_absolute_difference_as_percent_of_the_mean_size": 11.2, "mean_absolute_difference_in_changes_between_members_as_percent_of_their_mean_size": 12.8}, "ωB97M(2) against ωB97M-V": {"on_each_member's_sign": {"agree": 3, "disagree": 0}, "on_each_pair's_order": {"agree": 3, "disagree": 0}, "mean_difference": 2.07, "mean_absolute_difference_as_percent_of_the_mean_size": 1.4, "mean_absolute_difference_in_changes_between_members_as_percent_of_their_mean_size": 11.7}, "CCSD(T) against ωB97M-V": {"on_each_member's_sign": {"agree": 3, "disagree": 0}, "on_each_pair's_order": {"agree": 3, "disagree": 0}, "mean_difference": -5.87, "mean_absolute_difference_as_percent_of_the_mean_size": 2.4, "mean_absolute_difference_in_changes_between_members_as_percent_of_their_mean_size": 21.0}}}]}